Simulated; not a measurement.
{"formula": "Er4(Te4O10)(SO4)4", "space_group": "P-1", "property": "Bader charges", "method": {"name": "r²SCAN, with Bader's analysis of the density", "program": "our DFT code", "known_error": "In our tests on ten compounds of lanthanides with 4f in the core, our DFT code's charge on the lanthanide was 0.03 to 0.08 e higher than VASP's, and no other element's differed by more."}, "notes": ["Sites are numbered by element in the order of the structure's list, and are given only where an element's atoms differ by 0.05 e or more.", "A Bader charge is not an oxidation state: in a salt it's usually smaller, and in an alloy it also counts how the atoms share the space.", "Our own script averages the atoms' charges, and gives any maximum of the density on a bond between two like atoms of a non-metal or metalloid to those atoms.", "The values leave out spin–orbit coupling.", "The remaining notes are on the crystal's structure and ground state.", "Er is calculated as trivalent, with its 4f electrons held in the core, so their moment and levels are left out. Its PAW file is pslibrary's, regenerated with an added f projector that was set by agreement with VASP.", "The gap in r²SCAN is usually too narrow, but the 4f levels that are left out, above all Pr's and Tb's, can really lie inside a wide gap, and make the real one narrower still.", "The ground state's values with spin–orbit coupling are our DFT code's without it, plus the changes that VASP finds in r²SCAN, since our DFT code can't add it with our PAW files that hold 4f electrons in the core."], "values": {"mean_charges_e": {"Er": 2.34, "Te": 2.43, "S": 4.14, "O": -1.37}, "charges_of_unlike_sites_e": {"O1": -1.44, "O2": -1.25, "O3": -1.44, "O4": -1.44, "O5": -1.44, "O6": -1.45, "O7": -1.44, "O8": -1.27, "O9": -1.27, "O10": -1.45, "O11": -1.24, "O12": -1.25, "O13": -1.44}, "mean_basin_volumes_Å3": {"Er": 12.8, "Te": 19.7, "S": 3.4, "O": 16.1}}, "structure": {"cell": {"a": 5.372, "b": 8.255, "c": 13.288, "alpha": 88.66, "beta": 87.47, "gamma": 72.76}, "sites": [["Er", "2i", 0.0953, 0.2305, 0.3794], ["Er", "2i", 0.2344, 0.2251, 0.8737], ["Te", "2i", 0.4494, 0.5731, 0.3637], ["Te", "2i", 0.4582, 0.4454, 0.1163], ["S", "2i", 0.1136, 0.0843, 0.1262], ["S", "2i", 0.269, 0.0778, 0.6212], ["O", "2i", 0.0512, 0.1888, 0.2183], ["O", "2i", 0.1303, 0.5883, 0.1325], ["O", "2i", 0.105, 0.9819, 0.893], ["O", "2i", 0.1497, 0.1657, 0.7144], ["O", "2i", 0.1532, 0.1968, 0.043], ["O", "2i", 0.1519, 0.9443, 0.5973], ["O", "2i", 0.2188, 0.2065, 0.5387], ["O", "2i", 0.2549, 0.5649, 0.577], ["O", "2i", 0.3095, 0.4023, 0.3317], ["O", "2i", 0.3551, 0.9443, 0.139], ["O", "2i", 0.3905, 0.4061, 0.9621], ["O", "2i", 0.4091, 0.4189, 0.7728], ["O", "2i", 0.4478, 0.9941, 0.3679]], "relaxed_in": "r²SCAN", "starting_structure": "a measured one from the Crystallography Open Database"}, "ground_state": {"method": "r²SCAN", "program": "our DFT code", "energy_above_hull_meV_per_atom": 0, "magnetic_order_without_4f_moments": "none"}, "run_times": {"this_property": ["Our DFT code, r²SCAN single point with Bader charges (38 atoms, 84 k-points): 65 s on 16 vCPUs (AMD EPYC)."]}}